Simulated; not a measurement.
{"formula": "La6Bi5Te", "space_group": "C2/m", "property": "electric field gradients and quadrupole couplings", "method": {"name": "r²SCAN+rVV10", "program": "dft", "known_error": "In our tests on 74 crystals, 83 quadrupole couplings of various elements lay typically 10% from the measured ones, and within 25% four times in five, though small ones can be far off."}, "notes": ["The gradients are for atoms at rest. Vzz is the tensor's principal value of largest size. A coupling is the size of eQVzz/h, for the isotope's tabulated quadrupole moment Q (Stone, IAEA, INDC(NDS)-0833, 2021, and for Bi arXiv:2503.19488). A site's number counts its element's sites in the structure's order. The gradients are calculated with harder PAW data than usual, which can change the gradients at elements other than Bi by about a tenth.", "Spin–orbit coupling is left out, which can move the gradients at and beside Bi and Te. In our tests it moved some heavy elements' by next to nothing, and Bi's in Bi₂Se₃ by over half."], "caution": "Some of these results are doubtful; see the notes after them.", "values": {"sites": {"La1": {"Vzz_1e21_V_per_m2": 2.6, "asymmetry": 0.03, "isotope": "139La", "quadrupole_coupling_size_MHz": 13.0, "highest_NQR_line_MHz": 2.78}, "La2": {"Vzz_1e21_V_per_m2": 2.6, "asymmetry": 0.04, "isotope": "139La", "quadrupole_coupling_size_MHz": 12.9, "highest_NQR_line_MHz": 2.77}, "Bi1": {"Vzz_1e21_V_per_m2": -4.16, "asymmetry": 0.97, "isotope": "209Bi", "quadrupole_coupling_size_MHz": 42.4, "highest_NQR_line_MHz": 6.5}, "Bi2": {"Vzz_1e21_V_per_m2": 2.72, "asymmetry": 0.26, "Vzz_axis": "at 76° to its shortest bond (to La)", "isotope": "209Bi", "quadrupole_coupling_size_MHz": 27.7, "highest_NQR_line_MHz": 4.59}, "Bi3": {"Vzz_1e21_V_per_m2": -2.14, "asymmetry": 0.05, "Vzz_axis": "at 53° to its shortest bond (to La)", "isotope": "209Bi", "quadrupole_coupling_size_MHz": 21.8, "highest_NQR_line_MHz": 3.63}, "Te": {"Vzz_1e21_V_per_m2": 0.12, "asymmetry": 0.07}}}, "structure": {"cell": {"a": 8.082, "b": 13.997, "c": 8.082, "beta": 109.48}, "sites": [["La", "4i", 0.2484, 0, 0.7515], ["La", "8j", 0.2485, 0.1677, 0.2486], ["Bi", "2a", 0, 0, 0], ["Bi", "4g", 0, 0.334, 0], ["Bi", "4h", 0, 0.1669, 0.5], ["Te", "2d", 0, 0.5, 0.5]], "relaxed_in": "r²SCAN+rVV10", "starting_structure": "a calculated one from the Alexandria database"}, "ground_state": {"method": "r²SCAN+rVV10", "program": "dft", "energy_above_hull_meV_per_atom": 0, "magnetic_order": "none"}, "notes_on_the_results": {"notes": ["At Bi3, a coarser mesh of k-points changes the gradient by 6%.", "By Löwdin's projections, Bi1's p orbital along the axis of Vzz holds 1.29 electrons, and the two across it 1.29 each on average; Bi2's p orbital along the axis of Vzz holds 1.29 electrons, and the two across it 1.29 each on average; Bi3's p orbital along the axis of Vzz holds 1.29 electrons, and the two across it 1.29 each on average. These counts move charge from anions to cations, so they compare only between sites with like neighbours, and to about 0.03 electron. In our tests an imbalance of under 0.2 electron followed the gradient poorly.", "At La1, La2 and Te, a coarser mesh of k-points may change the gradient by up to a quarter, or by 0.04 × 10²¹ V/m² where it is small.", "Where the asymmetry is near 1, Vzz's sign and axis say little."]}, "run_times": {"this_property": ["r²SCAN+rVV10 single point with electric field gradients, 2 runs (12 atoms, 800 eV cutoff): 55 s (6×6×6 k-mesh) and 1.9 min (8×8×8 k-mesh) on 16 vCPUs (AMD EPYC).", "r²SCAN+rVV10 single point (12 atoms, 6×6×6 k-mesh): 31 s on 16 vCPUs (AMD EPYC).", "Together these used 53 vCPU-minutes."]}}